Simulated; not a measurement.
{"formula": "TiV2O6", "space_group": "Cm", "property": "a calculation that gave no result", "of": {"calculation": "magnetocrystalline anisotropy", "settings": {"functional": "r2SCAN", "self-consistent": false}}, "method": {"name": "magnetocrystalline anisotropy, for the crystal as relaxed in r²SCAN+U (U = 1.4 eV on Ti and 1 eV on V)", "program": "dft"}, "notes": ["The remaining notes are on the crystal's structure and ground state.", "r²SCAN+U can choose the wrong magnetic order, or give one to a crystal that really has none.", "A U can give moments to a compound with one d electron that really has none, as it does the metal SrVO₃, and VO₂, whose ions really pair."], "structure": {"cell": {"a": 9.202, "b": 3.829, "c": 5.902, "beta": 108.9}, "sites": [["Ti", "2a", 0, 0, 0], ["V", "2a", 0.077, 0, 0.5767], ["V", "2a", 0.726, 0, 0.3418], ["O", "2a", 0.176, 0, 0.8713], ["O", "2a", 0.1883, 0, 0.3442], ["O", "2a", 0.5487, 0, 0.0601], ["O", "2a", 0.59, 0, 0.5251], ["O", "2a", 0.8877, 0, 0.2372], ["O", "2a", 0.8936, 0, 0.6829]], "relaxed_in": "r²SCAN+U (U = 1.4 eV on Ti and 1 eV on V)", "starting_structure": "a calculated one from the Alexandria database"}, "ground_state": {"method": "r²SCAN+U", "program": "dft", "energy_above_hull_meV_per_atom": 87, "magnetic_order": "antiferromagnetic", "kind_of_order_is_decided_in_this_method": false}, "notes_on_the_results": {"notes": ["The anisotropy is not settled, since second variation couldn't be solved, and self-consistent runs alone aren't made for an order of so low a symmetry. The finest k-mesh has 96 points, with a smearing of 0.05 eV."]}, "run_times": {"this_calculation": ["r²SCAN single point with force-theorem magnetic anisotropy, stopped by an error (18 atoms, 48 k-points, spin-polarised): 33 s on 16 vCPUs (AMD EPYC).", "r²SCAN single point, 2 runs (18 atoms, spin-polarised): 14 s (48 k-points) and 23 s (96 k-points) on 16 vCPUs (AMD EPYC).", "pymatgen, Ewald sums of magnetic dipoles: 1 s on 4 vCPUs (AMD EPYC).", "Together these used 19 vCPU-minutes."]}}